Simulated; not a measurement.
{"formula": "HgPdS2", "space_group": "C2/c", "property": "orbital make-up of the electronic states", "method": {"name": "r²SCAN+rVV10, with Löwdin's projections of the states", "program": "our DFT code", "known_error": "In our tests on 61 crystals, our DFT code and VASP agreed within 0.05 eV on a centre and 1 point on a share nine times in ten, but another choice of orbitals often changes a share by 10 to 60% of itself, and typically moves a centre by 0.1 eV, or by 0.3 for an early metal's d and 0.7 for a metal's p."}, "notes": ["Our DFT code projects the states on free atoms' orbitals, made orthogonal by Löwdin's method, and our own script averages over energy, so counts and shares are approximate.", "A shell's centre is the mean energy of the middle 80% of its filled states, over all its element's atoms, and its marks are the means around their 10% and 90% points. Its count includes its share of the bonds, so a formally empty shell has one too.", "Energies are from the valence-band top, and states are counted down to −12 eV, or −17 for Hg 5d and S 3p. A shell may have gaps between its marks, so its centre is a mean and needn't be a level. Weight in a distant band can pull a mark far out, and the centre too.", "The shares of the highest filled and the lowest empty state are means over any states that are degenerate with them. Those within 0.3 eV can differ, since a flatter band nearby can outweigh that state.", "The rest of the states lies in shells that aren't named, such as most elements' outer s, or in no orbital, as between the atoms. Most metals' empty p shells aren't projected on, so their neighbours' counts and shares take in part of that weight.", "These states are calculated without spin–orbit coupling, which would split Hg 5d.", "The remaining notes are on the crystal's structure and ground state.", "The gap in r²SCAN+rVV10 is typically 20 to 30% too narrow, by our tests."], "values": {"filled_shells": {"Hg 5d": {"electrons_per_atom": 9.9, "centre_eV": -6.57, "lower_mark_eV": -7.1, "upper_mark_eV": -5.4}, "Pd 4d": {"electrons_per_atom": 8.9, "centre_eV": -2.17, "lower_mark_eV": -4.5, "upper_mark_eV": -0.6}, "S 3p": {"electrons_per_atom": 4.6, "centre_eV": -2.7, "lower_mark_eV": -5.7, "upper_mark_eV": -0.5}}, "shares_within_0.3_eV_of_the_valence_band_top_percent": {"S 3p": 55, "Pd 4d": 37, "Hg 5d": 2, "the rest": 6}, "shares_within_0.3_eV_of_the_conduction_band_bottom_percent": {"S 3p": 39, "Pd 4d": 39, "Hg 5d": 1, "the rest": 20}, "shares_of_the_highest_filled_state_percent": {"Pd 4d": 49, "S 3p": 48, "the rest": 2}, "shares_of_the_lowest_empty_state_percent": {"Pd 4d": 42, "S 3p": 34, "Hg 5d": 1, "the rest": 23}}, "structure": {"cell": {"a": 5.58, "b": 11.936, "c": 5.942, "beta": 106.15}, "sites": [["Hg", "4e", 0, 0.1097, 0.25], ["Pd", "4e", 0, 0.7501, 0.25], ["S", "8f", 0.2562, 0.1172, 0.993]], "relaxed_in": "r²SCAN+rVV10", "starting_structure": "a calculated one from the Alexandria database"}, "ground_state": {"method": "r²SCAN+rVV10", "program": "our DFT code", "energy_above_hull_meV_per_atom": 66, "magnetic_order": "none"}, "run_times": {"this_property": ["Our DFT code, r²SCAN+rVV10 single point with density of states (8 atoms, 5×5×5 k-mesh, 1,440-point k-mesh for the density of states): 14 s on 16 vCPUs (AMD EPYC)."]}}